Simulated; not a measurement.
{"formula": "AlSb", "space_group": "F-43m", "property": "the band gap as a Kohn–Sham gap plus an explicit derivative discontinuity", "method": {"name": "the GLLB-SC potential, starting from the crystal as relaxed in r²SCAN+rVV10", "program": "GPAW 26.7.0", "run_in": "GLLB-SC", "in_general": "Kuisma and colleagues' potential (2010) models exact exchange, and jumps when an electron is added. It runs self-consistently on the ground state's structure, in any antiferromagnetic order, without spin–orbit coupling. Against measured gaps (Tran and Blaha's list, 2017), at measured cells, ours err by 0.35 eV without bias for 29 common s–p semiconductors. They average 0.8 eV too high for 19 wide-gap insulators, and 0.9 too low for four copper(I) compounds. GPAW gives the levels and the discontinuity, and our own scripts find the band edges. Any check in JDFTx uses pseudopotentials from an atomic solver of our own, since it can't read GPAW's files."}, "structure": {"cell": {"a": 6.159}, "sites": [["Al", "4a", 0, 0, 0], ["Sb", "4c", 0.25, 0.25, 0.25]], "relaxed_in": "r²SCAN+rVV10", "starting_structure": "a measured one from the Crystallography Open Database"}, "values": {"band_gap_in_GLLB-SC_in_eV": 2.03, "excess_of_the_least_direct_gap_over_the_band_gap_in_GLLB-SC_in_eV": 0.65}, "notes_on_the_results": {"notes": ["Band gap in GLLB-SC, by GPAW, on the structure that r²SCAN+rVV10 gave: 2.03 eV, indirect, from Γ to a point near k = (0.92, 0, 0). The least direct gap is 2.68 eV, at Γ. Here k is in the reciprocal axes of the conventional cell.", "The Kohn–Sham levels lie 1.36 eV apart, and the derivative discontinuity raises the empty ones by 0.67 eV.", "Band gap in r²SCAN+rVV10 itself, by our DFT code in the ground state: 1.44 eV, indirect, from Γ to a point near k = (0.89, 0, 0)."]}, "run_times": {"this_calculation": ["GPAW, GLLB-SC ground state and band-edge search (2 atoms, 6×6×6 k-mesh): 24 s on 16 vCPUs (AMD EPYC)."]}}